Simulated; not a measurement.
{"film": "amorphous In–Zn oxide (In:Zn = 1:3)", "defect": "an oxygen vacancy", "method": "Plane-wave PAW DFT in VASP 6.6.1, with the potentials In_d, Ga_d_GW, Zn, O and H, at 450 eV, in a periodic amorphous cell of about 72 metal atoms, made self-consistent at the one k-point (¼, ¼, ¼). Each run begins with a rough one in PBEsol, which in a charged cell gives a BRMIX warning, as it starts from neutral atoms. Every run is a single point at a structure that r²SCAN relaxed in our DFT code, in a cell that a learned potential had quenched. A defect's structure is a minimum from a search about one site. It needn't be the lowest there, nor its charge the stable one. The cell has one defect for about 100 O, and a uniform background cancels any charge. Its O are matched to the perfect film's by the least movement, which also names any vacant site, and a distance from the defect is from the nearest of that site and its H. r²SCAN and LAK are meta-GGAs, and HSE06 is a screened hybrid. A shift is a core electron's binding energy, as XPS sees it, less its element's mean in the perfect cell. An initial-state shift has no hole, and is that of the depth of r²SCAN's 1s level, for the metals too. A shift with the hole comes from the cost in total energy of taking an electron from one atom's O 1s, In 3d, Ga 2p or Zn 2p shell and out of the cell, while the valence electrons relax, without spin, and the atoms and the other core electrons are held. That cost less the 1s level's depth is set against its mean over eight O, or two atoms of that metal, drawn at random from the perfect cell, and the difference is added to the initial-state shift. A defect's cell is aligned with the perfect one on the levels of the half of the atoms that lie furthest from the defect. The atoms described are any hydroxyl's O, the nearest metal to any H on metal and, where electrons are trapped, the nearby metal or pair of metals whose spheres gain most s electrons in r²SCAN. Beside an H, those must also match the metals that hold the electrons in our DFT code. If that leaves no O or no metal, the most changed one is added, which is that within 4 Å whose 1s level the defect moves most, up or down. In, Ga and Zn count as bonded to O within 2.65, 2.35 and 2.5 Å, and to H within 2.45, 2.2 and 2.25, and H to O within 1.3.", "film's_making": "The film is modelled by 7 cubic, periodic and stoichiometric cells of 153 atoms, with no surface and no hydrogen of their own. A learned potential cooled each from a melt, at 30 K/ps from 1,900 to 700 K, at no pressure. Most compositions were cooled more slowly, but those like this one then tend to crystallise. 3 more of this film's cells were dropped for beginning to crystallise. r²SCAN relaxed the cells to zero pressure, though a cube keeps a shear stress of about 1 GPa, and aged them: it put a vacancy (neutral, and +2) or a proton at each O, or a hydride beside each metal atom, relaxed, undid that and relaxed again, and kept any form that was over 0.04 eV lower with no O–O or metal–metal bond. A wider search can still find lower ones. A sputtered or ALD film isn't made so, and its structure may differ.", "known_errors": "An initial-state shift can have the wrong sign beside a defect: in our first 450 or so defects, r²SCAN's hole added 0.4 to 1.0 eV at a hydroxyl, and took 0.3 to 1.0 eV from a metal with trapped electrons, 0.2 ± 0.1 from a hydride's metal and 0.1 ± 0.2 from an O beside a vacancy. Beside a charged defect that was alone, with no free carriers, the shifts would be roughly 0.2 eV higher for each positive charge and lower for each negative one, which can be 100% of them, and that isn't added. The few drawn atoms leave the zero of the shifts with a hole unsure by about 0.04 eV, or 8% of a shift of 0.5 eV. In five defects' cells, a cutoff of 600 eV or four k-points moved r²SCAN's shifts by at most 0.01 eV, or 2% of their mean size. Between gases, such shifts were within about 5% of those of PySCF with all electrons, though each metal had only two or three gases. No larger cell was tried, and no second code has repeated a film.", "lab_check": "Against hydroxyls' measured O 1s shifts in eight crystalline hydroxides and oxyhydroxides, r²SCAN's were 14% (0.16 eV) off on average, mostly too small, which passes our bar of 25%. LAK's and HSE06's were 12% off. In amorphous InGaZnO₄, ZnGa₂O₄ and ZnAl₂O₄, seven separations of O 1s from a metal's line, less the same in that metal's own oxide, were 92% (0.23 eV) off in r²SCAN, which misses that bar, though the sources themselves scatter by 0.1 to 0.3 eV. The shifts of metal–metal bonds in GaSe and InSe had the right sign and were 33% too small, but are too few for a test. No shift at a vacancy or a hydride was checked.", "series": "XPS shifts: oxygen vacancies in amorphous In–Zn oxide (In:Zn = 1:3)", "cell": {"name": "cell 5, site 93, from a later search", "atoms_with_no_defect": "In18 Zn54 O81", "side_Å": 12.4, "film's_density_g/cm³": 6.03}, "charge": "+2", "metals_about_the_vacant_site_in_the_perfect_film": "InZn3", "atoms_within_4_Å_of_the_defect_or_described_below,_by_their_numbers_in_this_cell,_xyz_in_Å": "the vacant site: 0.00 0.00 0.00; O 101: 1.91 0.98 0.08; Zn 69: 1.28 0.80 1.75; Zn 39: 0.53 -1.71 -1.52; Zn 70: -1.60 1.86 0.37; In 0: -1.43 -1.62 1.23; O 80: 0.03 -2.68 0.10; O 86: -2.16 0.42 1.64; O 134: -0.70 -0.88 -2.72; O 122: 1.63 -1.14 2.31; Zn 38: -2.45 -0.33 -1.91; In 16: 1.47 2.39 -1.40; O 123: -0.33 3.10 -0.45; O 129: -2.62 -1.76 -0.49; O 111: -2.62 1.48 -1.24; O 116: 0.34 1.15 3.32; O 72: 2.41 -1.75 -1.92; Zn 52: 1.40 -3.04 1.47; O 76: 0.17 2.18 -2.99; Zn 34: -1.54 1.62 3.09; O 93: -1.10 -1.78 3.25", "about_this_form": ["The film doesn't go back once this defect is undone, so its changes include a lasting rearrangement."], "atoms": [{"line": "O 1s of atom 86", "is": "the most changed O within 4 Å", "neighbours_(and_how_many_O_each_metal_has)": "Zn at 1.99 Å (4 O), Zn at 2.00 Å (4 O), Zn at 2.06 Å (4 O), In at 2.20 Å (4 O)", "from_the_defect_Å": 2.74, "in_the_perfect_film": "Zn at 1.95 Å (4 O), Zn at 1.97 Å (4 O), Zn at 2.01 Å (4 O), In at 2.28 Å (5 O)", "moved_from_there_Å": 0.22, "initial-state_shift_in_r²SCAN_eV": 0.52, "of_which_the_change_from_the_perfect_film_eV": 0.46, "shift_with_the_hole_eV": {"r²SCAN": 0.36, "LAK": 0.37, "HSE06": 0.41}}, {"line": "Zn 2p of atom 69", "is": "the most changed metal within 4 Å", "neighbours": "O at 1.80, 1.86 and 2.05 Å; nearest metal Zn at 3.01 Å", "from_the_defect_Å": 2.32, "in_the_perfect_film": "O at 1.90, 1.99, 2.01 and 2.03 Å; nearest metal In at 3.07 Å", "moved_from_there_Å": 0.35, "initial-state_shift_in_r²SCAN_eV": 0.84, "of_which_the_change_from_the_perfect_film_eV": 0.97, "shift_with_the_hole_eV": {"r²SCAN": 0.52, "LAK": 0.51, "HSE06": 0.57}}], "other_atoms_within_4_Å": {"columns": "the atom (and its neighbours), its distance from the defect in Å, its initial-state shift in r²SCAN, and the change in that from the perfect film, in eV", "rows": ["O 101 (In2Zn) 2.14 -0.40 0.06", "Zn 39 (3 O, was 4 O) 2.35 0.68 0.70", "Zn 70 (4 O) 2.48 0.34 0.36", "In 0 (4 O, was 5 O) 2.48 0.78 0.59", "O 80 (InZn3) 2.69 0.43 0.45", "O 134 (InZn3) 2.94 0.08 0.21", "O 122 (InZn3) 3.05 0.14 0.10", "Zn 38 (4 O) 3.12 -0.05 -0.07", "In 16 (5 O) 3.14 -0.21 -0.07", "O 123 (In2Zn2) 3.15 -0.42 -0.26", "O 129 (InZn3) 3.19 0.29 0.12", "O 111 (InZn3) 3.25 -0.02 0.02", "O 116 (InZn3) 3.53 0.25 0.35", "O 72 (Zn4) 3.55 0.40 0.19", "Zn 52 (4 O) 3.66 -0.27 0.05", "O 76 (In2Zn2) 3.71 -0.37 -0.05", "Zn 34 (4 O) 3.82 0.22 0.29", "O 93 (In2Zn) 3.86 -0.10 0.08"]}, "initial-state_shifts_in_r²SCAN_of_the_cell's_80_O": {"mean_change_from_the_perfect_film_of_the_12_within_4_Å_eV": 0.14, "greatest_eV": {"here": 0.73, "at_the_same_sites_in_the_perfect_film": 0.92}, "number_over_+0.8_eV": {"here": 0, "at_the_same_sites_in_the_perfect_film": 1}}, "rough_addition_to_the_shifts_beside_the_defect_if_it_were_alone,_with_no_background_or_free_carriers,_as_a_point_charge_in_the_film's_calculated_static_permittivity_eV": 0.41, "mean_seconds_for_one_hole_on_16_vCPUs,_with_the_last_two_starting_from_r²SCAN's_orbitals": {"the start in PBEsol": 342, "r²SCAN": 581, "LAK": 868, "HSE06": 2382}, "run_times": ["r²SCAN ground state, with core levels and field gradients, in VASP, 2 runs (152 to 153 atoms): 571 to 674 s each on 16 vCPUs (AMD EPYC, Intel Xeon).", "single points with a core hole in r²SCAN, then LAK, then HSE06, in VASP, 2 runs (152 atoms): 2,957 to 5,395 s each on 16 vCPUs (AMD EPYC).", "LAK ground state, with core levels and field gradients, in VASP (152 atoms): 741 s on 16 vCPUs (AMD EPYC).", "HSE06 ground state, with core levels and field gradients, in VASP (152 atoms): 2,400 s on 16 vCPUs (Intel Xeon)."]}